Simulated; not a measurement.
{"series": "Core levels after adsorption of compounds of B on α-cristobalite SiO₂(101) with 2.4 OSiMe₃ and 2.4 OH per nm²", "what_changes": "the ligands", "about": "These values are gathered from the members' own records, and the series may have further members that aren't given here. A pair of members is compared in the methods that have both. The methods disagree on it if two put it in opposite orders, each by more than any stated margin, and it's otherwise too close to tell if one is within that margin. Signs are counted likewise. A percentage is null where the mean size is within the margin. Agreement between methods doesn't show that they're right.", "quantities": [{"quantity": "B 1s binding energy from the clean face's vacuum level, in eV", "methods_and_checks": ["Plane-wave PAW DFT in VASP 6.6.1, as the difference of total energies with and without a core hole, corrected on a surface for the hole's periodic images. Each functional takes the same structure, which r²SCAN+rVV10 in our DFT code relaxed, mostly from a learned potential's proposal. Each element's binding energies are tied to one measured line, so the functionals' agreement on their size shows little, and it's their changes between members that test them. The runs have a frozen core, and on our test molecules r²SCAN's 2p shifts of Al, Si, P and S were on average 6 to 7% larger than all-electron PySCF's, by up to 0.6 eV, and some metals' were off by as large a share or more. A small shift whose initial- and final-state parts nearly cancel can be off by a larger one. A member with unlike atoms of an element gives the sort that its note names. Unless the quantity names an element, that atom can be of another element from one member to the next, as the one that binds comes first. Outside metals each face has its own zero, its vacuum level, so a change of binding energy between faces includes that of their potentials, and spectra wouldn't show it as it stands. Members can differ in their site and coverage, and their own records have the known errors."], "members": [{"member": "BH3", "note": "1s of B in BH3, bonded to 3 H, and to O of the surface; its sort is unchecked against measurements", "r²SCAN": 194.01, "HSE06": 193.86, "PBEsol": 194.17}, {"member": "BF3", "note": "1s of B in BF3, bonded to 3 F, and to O of the surface; its sort is unchecked against measurements", "r²SCAN": 200.01, "HSE06": 199.93, "PBEsol": 199.82}, {"member": "BCl3", "note": "1s of B in BCl3, bonded to 3 Cl, and to O of the surface; its sort is unchecked against measurements", "r²SCAN": 198.36, "HSE06": 198.29, "PBEsol": 198.32}], "agreement": {"margin": 0.1, "all methods": {"on_each_member's_sign": {"agree": 3, "disagree": 0}, "on_each_pair's_order": {"agree": 3, "disagree": 0}}, "HSE06 against r²SCAN": {"on_each_member's_sign": {"agree": 3, "disagree": 0}, "on_each_pair's_order": {"agree": 3, "disagree": 0}, "mean_difference": -0.1, "mean_absolute_difference_as_percent_of_the_mean_size": 0.1, "mean_absolute_difference_in_changes_between_members_as_percent_of_their_mean_size": 1.3}, "PBEsol against r²SCAN": {"on_each_member's_sign": {"agree": 3, "disagree": 0}, "on_each_pair's_order": {"agree": 3, "disagree": 0}, "mean_difference": -0.0233, "mean_absolute_difference_as_percent_of_the_mean_size": 0.1, "mean_absolute_difference_in_changes_between_members_as_percent_of_their_mean_size": 5.8}}}, {"quantity": "shift of the named atom's line from the free molecule's, in eV", "methods_and_checks": ["Plane-wave PAW DFT in VASP 6.6.1, as the difference of total energies with and without a core hole, corrected on a surface for the hole's periodic images. Each functional takes the same structure, which r²SCAN+rVV10 in our DFT code relaxed, mostly from a learned potential's proposal. Each element's binding energies are tied to one measured line, so the functionals' agreement on their size shows little, and it's their changes between members that test them. The runs have a frozen core, and on our test molecules r²SCAN's 2p shifts of Al, Si, P and S were on average 6 to 7% larger than all-electron PySCF's, by up to 0.6 eV, and some metals' were off by as large a share or more. A small shift whose initial- and final-state parts nearly cancel can be off by a larger one. A member with unlike atoms of an element gives the sort that its note names. Unless the quantity names an element, that atom can be of another element from one member to the next, as the one that binds comes first. Outside metals each face has its own zero, its vacuum level, so a change of binding energy between faces includes that of their potentials, and spectra wouldn't show it as it stands. Members can differ in their site and coverage, and their own records have the known errors."], "members": [{"member": "BH3", "note": "1s of B in BH3, bonded to 3 H, and to O of the surface; counted from free BH3's B bonded to 3 H; its sort is unchecked against measurements", "r²SCAN": -3.83, "HSE06": -3.82, "PBEsol": -4.02}, {"member": "BF3", "note": "1s of B in BF3, bonded to 3 F, and to O of the surface; counted from free BF3's B bonded to 3 F; its sort is unchecked against measurements", "r²SCAN": -2.9, "HSE06": -2.93, "PBEsol": -2.93}, {"member": "BCl3", "note": "1s of B in BCl3, bonded to 3 Cl, and to O of the surface; counted from free BCl3's B bonded to 3 Cl; its sort is unchecked against measurements", "r²SCAN": -1.62, "HSE06": -1.69, "PBEsol": -1.66}], "agreement": {"margin": 0.1, "all methods": {"on_each_member's_sign": {"agree": 3, "disagree": 0}, "on_each_pair's_order": {"agree": 3, "disagree": 0}}, "HSE06 against r²SCAN": {"on_each_member's_sign": {"agree": 3, "disagree": 0}, "on_each_pair's_order": {"agree": 3, "disagree": 0}, "mean_difference": -0.03, "mean_absolute_difference_as_percent_of_the_mean_size": 1.3, "mean_absolute_difference_in_changes_between_members_as_percent_of_their_mean_size": 3.6}, "PBEsol against r²SCAN": {"on_each_member's_sign": {"agree": 3, "disagree": 0}, "on_each_pair's_order": {"agree": 3, "disagree": 0}, "mean_difference": -0.0867, "mean_absolute_difference_as_percent_of_the_mean_size": 3.1, "mean_absolute_difference_in_changes_between_members_as_percent_of_their_mean_size": 7.2}}}, {"quantity": "shift from the substrate's own line, of a surface atom that the species has changed, in eV", "methods_and_checks": ["Plane-wave PAW DFT in VASP 6.6.1, as the difference of total energies with and without a core hole, corrected on a surface for the hole's periodic images. Each functional takes the same structure, which r²SCAN+rVV10 in our DFT code relaxed, mostly from a learned potential's proposal. Each element's binding energies are tied to one measured line, so the functionals' agreement on their size shows little, and it's their changes between members that test them. The runs have a frozen core, and on our test molecules r²SCAN's 2p shifts of Al, Si, P and S were on average 6 to 7% larger than all-electron PySCF's, by up to 0.6 eV, and some metals' were off by as large a share or more. A small shift whose initial- and final-state parts nearly cancel can be off by a larger one. A member with unlike atoms of an element gives the sort that its note names. Unless the quantity names an element, that atom can be of another element from one member to the next, as the one that binds comes first. Outside metals each face has its own zero, its vacuum level, so a change of binding energy between faces includes that of their potentials, and spectra wouldn't show it as it stands. Members can differ in their site and coverage, and their own records have the known errors."], "members": [{"member": "BH3", "note": "1s of surface O bonded to H and Si, and to B of the species; its sort is unchecked against measurements", "r²SCAN": 2.0, "HSE06": 2.02, "PBEsol": 2.01}, {"member": "BF3", "note": "1s of surface O bonded to H and Si, and to B of the species; its sort is unchecked against measurements", "r²SCAN": 2.36, "HSE06": 2.4, "PBEsol": 2.29}, {"member": "BCl3", "note": "1s of surface O bonded to H and Si, and to B of the species; its sort is unchecked against measurements", "r²SCAN": 2.49, "HSE06": 2.52, "PBEsol": 2.4}], "agreement": {"margin": 0.1, "all methods": {"on_each_member's_sign": {"agree": 3, "disagree": 0}, "on_each_pair's_order": {"agree": 3, "disagree": 0}}, "HSE06 against r²SCAN": {"on_each_member's_sign": {"agree": 3, "disagree": 0}, "on_each_pair's_order": {"agree": 3, "disagree": 0}, "mean_difference": 0.03, "mean_absolute_difference_as_percent_of_the_mean_size": 1.3, "mean_absolute_difference_in_changes_between_members_as_percent_of_their_mean_size": 4.1}, "PBEsol against r²SCAN": {"on_each_member's_sign": {"agree": 3, "disagree": 0}, "on_each_pair's_order": {"agree": 3, "disagree": 0}, "mean_difference": -0.05, "mean_absolute_difference_as_percent_of_the_mean_size": 2.5, "mean_absolute_difference_in_changes_between_members_as_percent_of_their_mean_size": 20.4}}}]}